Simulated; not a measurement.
{"formula": "MgAg3Sn", "space_group": "Cmcm", "property": "orbital make-up of the electronic states", "method": {"name": "r²SCAN, with Löwdin's projections of the states", "program": "our DFT code", "known_error": "In our tests on 61 crystals, our DFT code and VASP agreed within 0.05 eV on a centre and 1 point on a share nine times in ten, but another choice of orbitals often changes a share by 10 to 60% of itself, and typically moves a centre by 0.1 eV, or by 0.3 for an early metal's d and 0.7 for a metal's p."}, "notes": ["Our DFT code projects the states on free atoms' orbitals, made orthogonal by Löwdin's method, and our own script averages over energy, so counts and shares are approximate.", "A shell's centre is the mean energy of the middle 80% of its filled states, over all its element's atoms, and its marks are the means around their 10% and 90% points. Its count includes its share of the bonds, so a formally empty shell has one too.", "Energies are from the Fermi level, and states are counted down to −12 eV, or −17 for Sn 5s and Sn 5p. A shell may have gaps between its marks, so its centre is a mean and needn't be a level. Weight in a distant band can pull a mark far out, and the centre too.", "Densities of states are of both spins, and are converged to about 5%, except beside narrow peaks and in dips. Those at the Fermi level are averaged over about 0.1 eV, so beside a steep edge they take in its tail.", "These states are calculated without spin–orbit coupling, which would split Sn 5p.", "The remaining notes are on the crystal's structure and ground state.", "r²SCAN puts grey tin, the reference for Sn, about 0.1 eV per atom too far below white tin, the metal (against the real difference in Mehl et al., arXiv:2010.07168). So a metal's formation energy can be about 0.1 eV too high for each Sn atom, as our fit to measured intermetallics also finds, with a wide scatter. That changes its energy above the hull only where elemental Sn is a competing phase."], "caution": "Some of these results are doubtful; see the notes after them.", "values": {"filled_shells": {"Ag 4d": {"electrons_per_atom": 9.9, "centre_eV": -5.23, "lower_mark_eV": -6.2, "upper_mark_eV": -4.0}, "Sn 5s": {"electrons_per_atom": 1.7, "centre_eV": -7.63, "lower_mark_eV": -9.6, "upper_mark_eV": -2.1}, "Sn 5p": {"electrons_per_atom": 3.6, "centre_eV": -3.23, "lower_mark_eV": -6.4, "upper_mark_eV": -0.6}}, "states_at_the_fermi_level_per_eV_per_atom": 0.27, "mean_states_per_eV_per_atom_in_ranges_from_the_fermi_level": {"−1.5 to 0 eV": 0.29, "−0.3 to 0 eV": 0.27, "0 to 0.3 eV": 0.28, "0 to 1.5 eV": 0.28}, "shares_at_the_fermi_level_percent": {"Sn 5p": 44, "Ag 4d": 9, "Sn 5s": 4, "the rest": 42}, "states_at_the_fermi_level_per_eV_per_atom_of_its_element": {"Ag 4d": 0.042, "Sn 5s": 0.059, "Sn 5p": 0.6}}, "structure": {"cell": {"a": 4.283, "b": 20.369, "c": 4.336}, "sites": [["Mg", "4c", 0, 0.1468, 0.25], ["Ag", "4c", 0, 0.5492, 0.25], ["Ag", "4c", 0, 0.7498, 0.25], ["Ag", "4c", 0, 0.9534, 0.25], ["Sn", "4c", 0, 0.3498, 0.25]], "relaxed_in": "r²SCAN", "starting_structure": "a calculated one from the Alexandria database"}, "ground_state": {"method": "r²SCAN", "program": "our DFT code", "energy_above_hull_meV_per_atom": 44, "magnetic_order": "none"}, "notes_on_the_results": {"notes": ["Within 1.5 eV of the Fermi level the density of states, per eV and atom and averaged over about 0.1 eV, is highest (0.35) at −1.30 eV. Within 1.5 eV of the Fermi level it is lowest (0.26) at −0.45 eV.", "The rest of the states lies in shells that aren't named, such as most elements' outer s, or in no orbital, as between the atoms. At the Fermi level it is so large that the named shells are a poor description. Most metals' empty p shells aren't projected on, so their neighbours' counts and shares take in part of that weight."]}, "run_times": {"this_property": ["Our DFT code, r²SCAN single point with density of states (10 atoms, 648 k-points, 3,840-point k-mesh for the density of states): 52 s on 16 vCPUs (AMD EPYC)."]}}